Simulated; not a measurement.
{"formula": "YFeO3", "space_group": "Pnma", "property": "the paramagnet's gap, local moments and mass enhancement, from its d electrons' repulsion", "method": {"name": "DFT+DMFT, starting from the crystal as relaxed in r²SCAN+U (U = 2.5 eV on Fe)", "program": "w2dynamics 1.1.5; Quantum ESPRESSO 7.5; TRIQS 4.0.2", "settings": {"double_counting": "following", "kelvin": 600, "anion_u": true}, "run_in": "PBEsol+DMFT at 600 K", "by_quantity": ["band gap: PBEsol+DMFT at 600 K, paramagnetic"], "in_general": "Dynamical mean-field theory solves open d shells' density–density repulsion by quantum Monte Carlo, without magnetic order, spin–orbit coupling or correlations between atoms. It starts from DFT, with a fixed U lowering anions' p levels. U is from linear response (±0.5 eV), and J 70% of the atom's. Gaps are mostly within 1 eV of measurement (Fe₂O₃'s is nearly doubled), γ within about threefold. Some Mott insulators stay metallic. Its bands are r²SCAN's, or PBEsol's if that loop fails, lets a d count run away or loses a high spin. In our tests its gaps on r²SCAN's and PBEsol's bands differed by up to about 0.8 eV, either way. On r²SCAN's its γ was lower in 9 of 10 metals, typically by 15%, and so further below measurement in 8. On r²SCAN's bands over a third of the high-spin oxides of Mn, Fe and Co didn't settle, and so got no values. On PBEsol's, the fluoride MnF₂'s gap is 2 to 4 eV too narrow. Quantum ESPRESSO gives the bands and U. TRIQS gives the orbitals and lattice sums, and w2dynamics the Monte Carlo, which TRIQS repeats. Our own scripts run the loop, fit the self-energy, and derive gaps, masses and γ.", "caveats": ["A broad band may give none, though it holds many states. The gap is found from a self-energy that is continued from imaginary frequencies, so gaps that differ by under about 0.4 eV may differ only by noise.", "Hund's coupling, the double counting and the use of a U on anions were chosen here to suit measured gaps, masses and heat capacities, perhaps including this crystal's."]}, "structure": {"cell": {"a": 5.601, "b": 7.629, "c": 5.285}, "sites": [["Y", "4c", 0.0687, 0.25, 0.4811], ["Fe", "4a", 0, 0, 0], ["O", "4c", 0.459, 0.25, 0.6127], ["O", "8d", 0.1958, 0.558, 0.6929]], "relaxed_in": "r²SCAN+U (U = 2.5 eV on Fe)", "starting_structure": "a measured one from the Crystallography Open Database"}, "values": {"paramagnet's_state_by_DMFT_(insulator_semimetal_bad_metal_damped_metal_or_Fermi_liquid)": "insulator", "paramagnet's_gap_by_DMFT_in_eV": 3.2, "magnetic_ions'_share_of_the_states_at_the_poorer_edge_of_the_gap_by_DMFT_taken_as_0_if_there_is_no_gap_or_a_wide_band_sets_it_in_%": 43, "mass_enhancement_by_DMFT": null, "electronic_heat_capacity_coefficient_γ_by_DMFT_per_formula_unit_in_mJ/(mol_K²)": null, "paramagnet's_largest_lasting_local_moment_along_one_axis_by_DMFT_in_μB": 4.7, "largest_instantaneous_local_moment_along_one_axis_by_DMFT_in_μB": 4.69}, "notes_on_the_results": {"notes": ["DFT+DMFT of the paramagnet at 600 K, by w2dynamics and TRIQS on Quantum ESPRESSO's PBEsol bands without spin. The p levels are lowered by a fixed U, from linear response in other compounds: 8 eV on O. The d shells have U from linear response and J at 70% of the free atom's: 7.4 and 0.82 eV for Fe. r²SCAN's bands were tried first, but the loop didn't settle in two runs.", "The paramagnet is an insulator, with a gap of 3.2 eV, where the bands have none. In their nearest 0.5 eV, the main bodies of states are 43% Fe d on the filled side and 92% Fe d on the empty one.", "Fe's d shell holds 5.31 electrons with its share of the bonds (6.16 in the bands), and that number fluctuates by ±0.52. Electrons in each orbital, lowest level first: t₂g 1.03; t₂g 1.03; t₂g 1.03; eg 1.11; eg 1.11.", "Fe's moment is 4.69 μB at any instant, as a root mean square along one axis, and 4.66 μB of that lasts rather than being screened. Its d states peak at about −4.4, −2.5 and +2.0 eV from the middle of the gap. Peaks that lie over 1 eV away are rough, and may merge. A broad band may give none, though it holds many states. The gap is found from a self-energy that is continued from imaginary frequencies, so gaps that differ by under about 0.4 eV may differ only by noise."]}, "run_times": {"this_calculation": ["Quantum ESPRESSO, DFPT@PBEsol linear-response Hubbard U with its ground state (20 atoms, 1 perturbed atom, coarse k- and q-meshes): 21 min on 16 vCPUs (AMD EPYC)."]}}